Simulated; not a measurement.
{"subject": "Diffusion of one Cl adatom on Re(0001)", "series": ["Adatoms on Re(0001), in which the adatom changes", "Cl adatoms on metals' close-packed faces, in which the substrate's metal changes"], "substrate": "The cell has Re₆₄ and one adatom, in 11.01 × 11.01 Å at 60°, and is 22.2 Å high. It was cut from the hcp crystal (a = 2.752 Å in r²SCAN+rVV10, and r²SCAN+rVV10's c/a of 1.618), with close-packed rows along x, and its lowest 32 atoms are held. The clean slab was relaxed in each semilocal method, also from one random shake, which found nothing lower by over 0.02 eV. No other reconstruction was tried, whatever the real face does.", "method": {"r²SCAN+rVV10": "Plane-wave PAW in the DFT code, with a cutoff of 450 eV (the middle of a smooth one), 3 × 3 k-points centred on Γ, Gaussian smearing of 0.15 eV extrapolated to zero, and a dipole correction. Sites and saddles were run without spin, unless a test of each found a lower magnetic state. Each site and saddle is converged to 0.03 eV/Å on DFT's own forces, and each saddle's DFT curvature along its path is negative or nearly zero, unless a doubt says otherwise. Forces had an SCF tolerance of 1e-6 eV an atom, which is looser than the default. Each energy had the default, and the program's search for lower electronic states.", "PBEsol": "Converged in the same way at its own lattice constant (-0.0%), with a cutoff of 420 eV. Its points began at r²SCAN+rVV10's, and it had no search of its own for other sites or paths.", "RPBE": "Converged in the same way at its own lattice constant (+1.2%), with a cutoff of 420 eV. Its points began at r²SCAN+rVV10's, and it had no search of its own for other sites or paths.", "search": "The learned potential PET-MAD-S v1.6.0 and then PET-OMat-S v1.0.0, corrected to this case's 15 r²SCAN+rVV10 points, proposed the structures. From 6 unlike places it found 2 sites and traced 2 paths between sites. Exchange with the surface's atoms isn't covered. Every energy here is DFT's, but which sites a saddle joins, and the stability of each point in other directions, rest on that corrected potential.", "left_out": "The energies have no zero-point or thermal part, and no spin–orbit coupling. The cell is neutral, and the surface has no defects but those named."}, "known_errors": ["Against 87 measured barriers on flat faces, mostly of metals, r²SCAN+rVV10's median error is 26% (0.08 eV), more often too high than too low, which misses our mark of 20%. Between cases that share an adatom or a substrate and differ by over 0.1 eV, it has the right order in 169 of 186 pairs, with a mean error of 47% of the mean difference. The measurements have errors too, and those of different laboratories sometimes differ severalfold. On the 67 that all three have, the median errors are 25% in r²SCAN+rVV10, 26% in PBEsol and 19% in RPBE.", "Against 26 measured adsorption energies of metal atoms, nearly all on metals, r²SCAN+rVV10's median error is 26% (0.53 eV; always guessing the measured median gives 15%), and it binds too strongly in 21. That misses our mark of 10%.", "A harder search from other starts, begun on another potential, was made for 24 random cases of this sort. It changed none of 31 barriers by over 0.03 eV, and 2 more had a value in only one of the searches. Rearranged structures are only met by chance, and it met one over 0.1 eV below the usual search's lowest in 1 of those cases. In one its lowest site was 1.6 eV (20%) higher.", "In 15 random cases on flat metals, two more layers with a finer k-mesh and more vacuum changed barriers by a mean of 0.01 eV (2% of their mean size) and at most 0.03 eV, and adsorption energies by a mean of 0.04 eV (1% or less of their mean size) and at most 0.14 eV. In 1 case the larger cell gave no barrier. In one more the two cells' lowest sites were unlike structures, 2.8 eV apart.", "In 11 random cases on flat metals, a wider cell changed barriers by a mean of 0.01 eV (3% of their mean size) and at most 0.07 eV, and adsorption energies by a mean of 0.04 eV (1% of their mean size) and at most 0.11 eV. In one more the two cells' lowest sites were unlike structures, 1.1 eV apart."], "meanings": "An adsorption energy is from the clean slab and the free atom, and is negative where the atom binds. A barrier for hopping is the highest saddle on the lowest route that was found from the adatom's lowest site to a copy of it, less that site's energy. A structure counts as rearranged, and not as a site, if an atom of the slab has left its place, or if the adatom lies over 2 Å below where it would touch the slab from above (by covalent radii).", "energies_eV": {"barrier for hopping, in the easiest direction": {"r²SCAN+rVV10": 0.283, "PBEsol": 0.302, "RPBE": 0.191}, "adsorption energy": {"r²SCAN+rVV10": -4.142, "PBEsol": -4.24, "RPBE": -3.403}}, "agreement_between_methods": ["The barrier for hopping spans 0.111 eV among these 3 methods, or 43% of their mean size.", "The adsorption energy spans 0.837 eV among these 3 methods, or 21% of their mean size.", "They agree on the sign of each energy that more than one of them gives."], "rates_per_second": {"about": "At 25, 100, 250 and 400 °C, for crossing one copy of that saddle from the site that its barrier counts from, by transition-state theory with no tunnelling or recrossing. Every method takes r²SCAN+rVV10's prefactors, which treat the adatom alone, on a held slab, as a quantum harmonic oscillator. The prefactors haven't been checked against measurements, and an error of 0.1 eV in a barrier changes a rate 49-fold at 25 °C and 5.6-fold at 400 °C.", "hopping, in the easiest direction": {"prefactor": "5.1e12, 5.1e12, 5.0e12, 5.0e12 (from vibrations of 4.9, 4.9 and 7.4 THz at the site, and 4.6 and 7.6 THz across the saddle)", "r²SCAN+rVV10": "8.4e7, 7.7e8, 9.5e9, 3.8e10", "PBEsol": "4.0e7, 4.2e8, 6.2e9, 2.8e10", "RPBE": "3.0e9, 1.3e10, 7.3e10, 1.9e11", "fastest_over_slowest": "75, 32, 12, 6.8"}}, "routes_in_r²SCAN+rVV10": {"barrier for hopping, in the easiest direction": "Routes of this height span the whole plane. On the corrected potential one of them has 2 moves, of 1.6 and 1.6 Å, and advances by (-1.4, -2.4) Å."}, "sites_and_saddles_in_r²SCAN+rVV10": {"lowest site": {"place": "an hcp hollow (above an atom of the second layer)", "nearest_neighbours_A": "3 Re at 2.50", "height_over_the_clean_slab's_outermost_atom_A": 1.92, "most_displaced_atom_of_the_slab": "Re, by 0.07 Å", "adatom's_Bader_charge_e": -0.55, "adatom's_Hirshfeld_moment_muB": 0.0, "change_in_the_work_function_eV": -0.11, "atoms_around_the_adatom_A": "Cl 0.00 0.00 0.00; Re 1.43 -0.83 -1.88; Re -1.43 -0.83 -1.88; Re 0.00 1.65 -1.88; Re 0.00 -3.21 -1.92; Re 2.78 1.60 -1.92; Re -2.78 1.60 -1.92; Re 0.00 0.00 -3.95"}, "saddle of the hop": {"energy_over_the_lowest_site_eV": 0.283, "place": "a bridge", "nearest_neighbours_A": "2 Re at 2.48", "height_over_the_clean_slab's_outermost_atom_A": 2.12, "most_displaced_atom_of_the_slab": "Re, by 0.07 Å", "adatom's_Bader_charge_e": -0.55, "adatom's_Hirshfeld_moment_muB": 0.0, "change_in_the_work_function_eV": -0.03, "adatom's_rough_share_of_the_motion_along_the_path": 0.98, "atoms_around_the_adatom_A": "Cl 0.00 0.00 0.00; Re 0.67 -1.22 -2.05; Re -0.73 1.19 -2.05; Re 2.04 1.18 -2.13; Re -2.13 -1.23 -2.13; Re 3.40 -1.23 -2.13; Re 0.64 3.56 -2.13; Re -0.74 -3.60 -2.12; Re -3.49 1.17 -2.12; Re -0.73 -0.42 -4.16"}, "other site 1": {"energy_over_the_lowest_site_eV": 0.121, "place": "an fcc hollow (above no atom of the second layer)", "nearest_neighbours_A": "3 Re at 2.53", "height_over_the_clean_slab's_outermost_atom_A": 2.02, "most_displaced_atom_of_the_slab": "Re, by 0.05 Å", "adatom's_Bader_charge_e": -0.55, "adatom's_Hirshfeld_moment_muB": 0.0, "change_in_the_work_function_eV": -0.09, "atoms_around_the_adatom_A": "Cl 0.00 0.00 0.00; Re 0.00 -1.59 -1.97; Re -1.37 0.79 -1.97; Re 1.38 0.79 -1.97; Re 0.00 3.21 -2.04; Re -2.78 -1.60 -2.04; Re 2.78 -1.60 -2.04"}}, "clean_surface": {"work_function_eV": {"r²SCAN+rVV10": 5.11, "PBEsol": 5.07, "RPBE": 4.8}, "top_layer's_d_band_centre_from_the_Fermi_level_eV": {"r²SCAN+rVV10": {"Re": -0.39}}}, "free_atom": {"moment_muB": {"r²SCAN+rVV10": 1.0, "PBEsol": 1.0, "RPBE": 1.0}}, "run_times": ["r²SCAN+rVV10 relaxation of a bulk metal in the DFT code (2 atoms): 15 s on 8 vCPUs (AMD EPYC).", "r²SCAN+rVV10 relaxation of a clean slab (64 atoms): 492 s on 16 vCPUs (AMD EPYC).", "search for sites and paths on the learned potential PET-MAD-S v1.6.0 (65 atoms): 94 s on 8 vCPUs (AMD EPYC).", "r²SCAN+rVV10 single points that steer the search in the DFT code, 2 runs (65 atoms): 9 to 15 s each on one H100.", "search for sites and paths on the learned potential PET-OMat-S v1.0.0, corrected to the DFT points so far, 2 runs (65 atoms): 105 to 118 s each on 8 vCPUs (AMD EPYC).", "r²SCAN+rVV10 points that settle a minimum, and its search for lower states, in the DFT code, 2 runs (65 atoms): 44 to 64 s each on one H100.", "r²SCAN+rVV10 points that settle a saddle, and its search for lower states, in the DFT code (65 atoms): 43 s on one H100.", "r²SCAN+rVV10 single point of a clean slab, with the search for lower states, in the DFT code (64 atoms): 367 s on 16 vCPUs (AMD EPYC).", "r²SCAN+rVV10 states of a free atom in the DFT code (1 atoms): 175 s on 8 vCPUs (AMD EPYC).", "r²SCAN+rVV10 single points for the adatom's vibrations in the DFT code, 2 runs (65 atoms): 19 s each on one H100.", "PBEsol relaxation of a bulk metal in the DFT code (2 atoms): 9 s on 8 vCPUs (AMD EPYC).", "PBEsol relaxation of a clean slab, 2 runs (64 atoms): 19 to 189 s each on 16 vCPUs (AMD EPYC).", "PBEsol single point of a clean slab, with the search for lower states, in the DFT code (64 atoms): 184 s on 16 vCPUs (AMD EPYC).", "PBEsol states of a free atom in the DFT code (1 atoms): 29 s on 8 vCPUs (AMD EPYC).", "PBEsol points that settle a minimum, and its search for lower states, in the DFT code, 2 runs (65 atoms): 27 to 32 s each on one H100.", "PBEsol points that settle a saddle, and its search for lower states, in the DFT code (65 atoms): 29 s on one H100.", "RPBE relaxation of a bulk metal in the DFT code (2 atoms): 8 s on 8 vCPUs (AMD EPYC).", "RPBE relaxation of a clean slab, 2 runs (64 atoms): 14 to 177 s each on 16 vCPUs (AMD EPYC).", "RPBE single point of a clean slab, with the search for lower states, in the DFT code (64 atoms): 188 s on 16 vCPUs (AMD EPYC).", "RPBE states of a free atom in the DFT code (1 atoms): 31 s on 8 vCPUs (AMD EPYC).", "RPBE points that settle a minimum, and its search for lower states, in the DFT code, 2 runs (65 atoms): 25 to 36 s each on one H100.", "RPBE points that settle a saddle, and its search for lower states, in the DFT code (65 atoms): 36 s on one H100."]}